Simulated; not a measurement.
{"formula": "La6P5", "space_group": "C2/m", "property": "magnetic ground state among collinear orders", "method": {"name": "r²SCAN+rVV10", "program": "dft", "known_error": "On metals with no moment on V to Ni or in an f shell in our tests, it told rightly whether a magnet has a net moment or is an antiferromagnet in 4 of 7, gave moments to 7 of 18 that have no magnetic order, and made weak magnets' moments several times too large. Its competing phases and elements may have used any of our builds. Put on one zero, their energies agreed within 0.13 meV per atom in nine of ten, but about one magnetic run in fifty ended in another state."}, "notes": ["The moments are spins alone, and a site's is that within a sphere whose radius is about 0.4 of its atom's shortest bond.", "A label such as La1 counts that element's sites, in the structure's order.", "r²SCAN+rVV10 can give a metal moments that are too large, or that the real one lacks, and can choose the wrong order."], "caution": "Some of these results are doubtful; see the notes after them.", "values": {"magnetic_order": "ferromagnetic", "kind_of_order_is_decided_in_this_method": false, "net_moment_μB_per_formula_unit": 1.06, "magnetisation_T": 0.038, "site_moments_μB": {"La1": 0.03, "La2": 0.03}, "spin_polarisation_at_fermi_level_percent": -8, "list_of_orders": [{"order": "parallel spins", "energy_meV_per_magnetic_atom": 0}, {"order": "no moments", "energy_meV_per_magnetic_atom": 27}]}, "structure": {"cell": {"a": 7.364, "b": 12.74, "c": 7.364, "beta": 109.51}, "sites": [["La", "4i", 0.2402, 0, 0.7585], ["La", "8j", 0.2421, 0.1727, 0.2449], ["P", "2a", 0, 0, 0], ["P", "4g", 0, 0.334, 0], ["P", "4h", 0, 0.1666, 0.5]], "relaxed_in": "r²SCAN+rVV10", "starting_structure": "a calculated one from the Alexandria database"}, "ground_state": {"method": "r²SCAN+rVV10", "program": "dft", "energy_above_hull_meV_per_atom": 0}, "notes_on_the_results": {"notes": ["By their coarse meshes of k-points, the list's energies can be several meV off.", "The polarisation is averaged over about 0.1 eV, and is negative since it favours the minority spin.", "The magnetic order is undecided, since a rougher run with opposed spins, which are slight within the atomic spheres, ended near or below parallel spins and wasn't followed up. The values are for the lowest of the other states.", "No state is clearly lower than this one, of those found from seven collinear starts. The list's distances and energies, per La, are from rougher runs with fewer k-points, on the structure relaxed from parallel spins. With the two compared states relaxed and with the full k-points, the best other state lies 24 meV per La higher. Most of the moment lies outside the spheres of the atoms that count as magnetic, so these energies aren't couplings between those atoms' spins. One rougher run, whose opposed spins are slight within the atomic spheres, ended 0.4 meV per La below parallel spins, and isn't counted among the other states. So parallel spins may lead by less or not at all."]}}